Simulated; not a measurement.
{"material": "Ruddlesden–Popper Sr₄Ti₃O₁₀ with 2 La for Sr and 2 Sc for Ti in 2 formula units, in the lowest arrangement found, stress-free", "wanted": "its permittivity, soft modes and gap, as a capacitor's dielectric", "series": ["Ruddlesden–Popper Sr₄Ti₃O₁₀ with 2 La for Sr and 2 M for Ti in 2 formula units, in the lowest arrangement found, stress-free: M changes", "Ruddlesden–Popper Sr₄Ti₃O₁₀ with 2 La for Sr in 2 formula units, made neutral, in the lowest arrangement found, stress-free: what makes it neutral changes", "Ruddlesden–Popper Sr₄Ti₃O₁₀ with n times 1 La for Sr and 1 Sc for Ti, in the lowest arrangement found, stress-free: the share changes"], "method": "Plane-wave PAW DFT in VASP 6.6.1 (a patched build, r10), at 0 K and without spin, in a neutral periodic cell, Sr₆La₂Ti₄Sc₂O₂₀. It has a cutoff of 600 eV, mostly the GW potentials, a correction for Pulay stress, and 16 k-points, moved a quarter of a step off Γ. The learned potential PET-MAD relaxed all 114 distinct arrangements of the added and missing atoms. It then searched for distortions from 222 shaken starts, and PBEsol relaxed its lowest 6 minima and went on from the lowest. The arrangements had two searches, of which the second and longer favoured symmetric ones, and replaced the first only if PBEsol put it 3 meV per formula unit lower. As the cell repeats, its added La and Sc atoms form endless sheets of sites under 4 Å apart. Each functional relaxed the atoms and the lattice itself, and went on downhill wherever a vibration at Γ was unstable, alone or with a strain, whose stiffness was taken from the learned potential. So only distortions with this cell's period were tried. Force constants are by central differences: along all 99 directions in PBEsol, and along the soft and polar ones (23 in r²SCAN+rVV10 and 22 in the LDA) in the others, with PBEsol's between the rest. Optical permittivities and Born charges are by perturbation theory, which VASP doesn't have for meta-GGAs. So each permittivity that is labelled r²SCAN+rVV10 has that functional's structure and forces, but PBEsol's optical part and Born charges on that structure. For fields of 1 MV/cm, the atoms are relaxed at fixed strain under the field's forces on their zero-field Born charges, with the symmetry that the field leaves. Gaps are on a finer mesh through Γ. A hybrid's is for the r²SCAN+rVV10 structure, as PBEsol's gap there plus the hybrid's change from it on a coarse mesh. The dielectric-dependent hybrid is PBE0 with its share of exact exchange set to 1 over PBEsol's mean optical permittivity there.", "definitions": "Permittivities are relative and at fixed strain, for one domain with classical ions at 0 K, and have no part from moving walls, hopping defects or carriers. a, b and c are the conventional axes of the ideal Ruddlesden–Popper structure, as this cell deforms them. Where it shears them, values along a, b and c are along the three perpendicular directions that lie nearest to them. A mean is a third of the trace. A numerical range is for every force constant being 0.1 eV/Å² stiffer or softer, and a permittivity is given as over a value where a direction that carries a dipole is too flat to resolve. The permittivity between two fields is the change in electric displacement over the change in field, each applied to the relaxed cell. An axis's soft mode is the lowest transverse vibration that gives at least a tenth of the ions' permittivity along it, or else the one that gives most. Where several give about a tenth, a slight change in the forces can change which that is. A negative frequency is an imaginary one. A polar distortion is one that allows a polarisation which the ions on their ideal sites wouldn't, and may be only a dopant's off-centring. Shifts are from the nearest ideal sites, less the anions' mean shift. Their polarisation has no part from the electrons, and includes that of the atoms that move around a dopant or vacancy, which isn't ferroelectricity. Space groups hold within 0.012 Å, and coordinations are Hoppe's effective ones. A cell's framework is the bonds of the cations on Ti's sites, up to 1.3 times each one's mean length. The cell counts as its phase while it keeps most of the ideal framework's bonds, gains few others, and keeps roughly its shape, so it may be tilted, distorted, or rebuilt around a dopant.", "known_errors": ["Against measurements, where the first method is judged by marks that were set beforehand. In these checks alone, a cell with any polar distortion counts as having a 1/ε of 0, since none of the measured crystals is ferroelectric.", "1/ε of titanates and KTaO₃ at room temperature, in r²SCAN+rVV10, PBEsol and the LDA: 5 values are off by a mean 46%, 61% and 32%, or with signs −43%, −61% and −12% (mark 20%). That misses. Scored again afterwards, with each polar cell's own permittivity: 5 values are off by a mean 36%, 42% and 32%, or with signs −33%, −41% and −12%.", "1/ε of rutile, titanates and BaZrO₃ under 50 K, in r²SCAN+rVV10, PBEsol and the LDA: 6 values are off by a mean 32%, 49% and 31%, or with signs −27%, −49% and −2.7% (mark 20%). That misses.", "1/ε between undoped oxides or their axes, in r²SCAN+rVV10, PBEsol and the LDA: 20 changes are off by 23%, 24% and 26% of their mean size (mark 50%); the sign is right in 20, 20 and 20 of 20 (mark 80%). That passes. Scored again afterwards, with each polar cell's own permittivity: 20 changes are off by 24%, 26% and 26% of their mean size; the sign is right in 20, 19 and 20 of 20.", "1/ε with doping or alloying, in rutile, perovskites and MgO, where Al in rutile has only a sign, in r²SCAN+rVV10, PBEsol and the LDA: 7 changes are off by 132%, 122% and 136% of their mean size (mark 50%); the sign is right in 8, 5 and 7 of 10 (mark 80%). That misses. Scored again afterwards, with each polar cell's own permittivity: 7 changes are off by 62%, 72% and 63% of their mean size; the sign is right in 8, 6 and 7 of 10.", "Whether a crystal, alloy or strained film is ferroelectric when cold, in r²SCAN+rVV10, PBEsol and the LDA: it's right in 17, 15 and 17 of 19 (mark 80%). That passes.", "SrTiO₃'s permittivity between ±1 MV/cm at room temperature, from a fit that is probably extrapolated, and which of two directions in rutile a field lowers more, in r²SCAN+rVV10, PBEsol and the LDA: 1 value is off by 39%, 54% and 17%, or with signs 39%, 54% and 17% (mark 30%); the sign is right in 1, 1 and 1 of 1 (mark 100%). That misses.", "Undoped oxides' soft modes at room temperature, in r²SCAN+rVV10, PBEsol and the LDA: 11 values are off by a mean 17%, 27% and 15%, or with signs −14%, −27% and −9% (mark 15%). That misses.", "Undoped oxides' lattice constants at room temperature, in r²SCAN+rVV10, PBEsol and the LDA: 12 values are off by a mean 0.2%, 0.3% and 1.2%, or with signs −0.2%, −0.3% and −1.2% (mark 0.5%). That passes.", "Undoped oxides' optical permittivity, which for the first method is PBEsol's on its structure, in r²SCAN+rVV10, PBEsol and the LDA: 7 values are off by a mean 15%, 16% and 15%, or with signs 15%, 16% and 15% (mark 10%). That misses.", "Undoped oxides' gaps, mostly optical ones, in HSE06, the dielectric-dependent hybrid, r²SCAN+rVV10, PBEsol and the LDA: 18 values are off by a mean 8%, 6%, 29%, 42% and 40%, or with signs −2.6%, 3.0%, −29%, −42% and −40% (mark 10%); 11 changes are off by 38%, 20%, 38%, 48% and 43% of their mean size (mark 50%); the sign is right in 10, 11, 10, 9 and 10 of 11 (mark 80%). That passes.", "A ferroelectric cell's permittivity is that of one frozen domain. So a dopant or strain that makes it more polar can lower it here, and yet raise it at room temperature, by bringing the Curie point nearer. No such permittivity has a check against measurements.", "A finer k-mesh moved a soft mode's force constant by up to 0.1 eV/Å² in rutile, anatase and SrTiO₃, which is about 3% of a permittivity of 100, and 30% of one of 1,000. Equivalent axes can differ by as much. Four cases were repeated whole on finer meshes, which moved their gaps by under 1%.", "In the first 63 repeats in Quantum ESPRESSO, with other potentials, PBEsol's 1/ε differed by a median 3%. Soft crystals differed more: KTaO₃'s permittivity was about 330 here and 2,500 there, and BaO's 109 and 75.", "A doped cell is one arrangement, and not an average over them. So the arrangement, and the cell's shape, can decide the sign of a change, and of a trend with the share.", "The learned potential slightly favours polar forms. Of the first 135 cells that were searched again from another seed, two ended lower, by 1 and 4 meV per formula unit. "], "doubts": ["Some of these results are doubtful; see the notes after them."], "static_permittivity_along_a_b_c": {"r²SCAN+rVV10": [81.0, 95.6, 25.2], "PBEsol": [73.9, 91.5, 26.7], "LDA": [73.0, 78.5, 24.9]}, "mean_static_permittivity": {"r²SCAN+rVV10": 67.3, "PBEsol": 64.0, "LDA": 58.8}, "principal_static_permittivities": {"r²SCAN+rVV10": [25.0, 80.3, 96.5], "PBEsol": [26.3, 72.5, 93.3], "LDA": [24.6, 66.9, 84.9]}, "optical_permittivity_along_a_b_c": {"PBEsol on the r²SCAN+rVV10 structure": [5.29, 5.28, 5.16], "PBEsol": [5.27, 5.26, 5.14], "LDA": [5.31, 5.3, 5.18]}, "along b (the most polarisable axis in PBEsol)": {"static_permittivity's_numerical_range": {"r²SCAN+rVV10": [89.0, 106], "PBEsol": [85.5, 98.7], "LDA": [74.2, 83.8]}, "permittivity_between_fields_of_±1_MV_per_cm": {"r²SCAN+rVV10": 78.4, "PBEsol": 87.2, "LDA": 71.4}, "polarisation_gained_in_each_field_uC_per_cm2": {"r²SCAN+rVV10": [7.95, 5.75], "PBEsol": [9.59, 5.67], "LDA": [6.9, 5.57]}, "energy_stored_in_each_field_J_per_cm3": {"r²SCAN+rVV10": [3.48, 2.58], "PBEsol": [4.16, 2.57], "LDA": [3.3, 2.6]}}, "soft_mode_along_a_b_c_per_cm": {"r²SCAN+rVV10": [126, 107, 196], "PBEsol": [126, 102, 190], "LDA": [110, 110, 197]}, "its_share_of_the_ions'_permittivity": {"r²SCAN+rVV10": [0.27, 0.22, 0.15], "PBEsol": [0.11, 0.11, 0.1], "LDA": [0.11, 0.12, 0.17]}, "the_cell's_lowest_and_highest_optical_vibration_per_cm": {"PBEsol": [46, 788]}, "gap_eV": {"r²SCAN+rVV10": 2.47, "PBEsol": 2.07, "LDA": 1.98, "HSE06": 3.62, "dielectric-dependent hybrid": 3.8}, "dielectric-dependent_hybrid's_share_of_exact_exchange": 0.191, "space_group": {"r²SCAN+rVV10": "P1, with a polar distortion", "PBEsol": "P1, with a polar distortion", "LDA": "P1, barely polar"}, "a_b_c_A": {"r²SCAN+rVV10": [3.924, 3.92, 28.575], "PBEsol": [3.923, 3.914, 28.441], "LDA": [3.881, 3.875, 28.22]}, "angles_deg": {"r²SCAN+rVV10": [89.8, 89.8, 90.1], "PBEsol": [89.7, 89.7, 90.2], "LDA": [89.7, 89.7, 90.2]}, "volume_per_formula_unit_A3": {"r²SCAN+rVV10": 219.79, "PBEsol": 218.34, "LDA": 212.19}, "mean_polar_shift_of_Ti_along_a_b_c_A": {"r²SCAN+rVV10": [-0.012, -0.01, -0.026], "PBEsol": [-0.018, -0.015, -0.027], "LDA": [-0.009, -0.007, -0.025]}, "polarisation_of_the_ions'_shifts_by_formal_charges_uC_per_cm2": {"r²SCAN+rVV10": 1.0, "PBEsol": 1.6, "LDA": 0.5}, "mean_angle_at_the_anions_that_join_octahedra_deg": {"r²SCAN+rVV10": 164.6, "PBEsol": 163.2, "LDA": 163.6}, "what_explains_them_in_r²SCAN+rVV10": {"by_element": {"Sr": {"mean_bond_A": 2.678, "shortest_bond_A": 2.424, "coordination": 8.7, "largest_shift_A": 0.12, "mean_PBEsol_born_charge_along_a_b_c_e": [2.42, 2.41, 2.86]}, "La": {"mean_bond_A": 2.609, "shortest_bond_A": 2.415, "coordination": 8.7, "largest_shift_A": 0.04, "mean_PBEsol_born_charge_along_a_b_c_e": [4.23, 4.13, 3.88]}, "Sc": {"mean_bond_A": 2.068, "shortest_bond_A": 2.039, "coordination": 6.0, "largest_shift_A": 0.1, "mean_PBEsol_born_charge_along_a_b_c_e": [4.61, 4.61, 4.25]}, "Ti": {"mean_bond_A": 1.955, "shortest_bond_A": 1.913, "coordination": 5.9, "largest_shift_A": 0.1, "mean_PBEsol_born_charge_along_a_b_c_e": [6.39, 6.42, 5.6]}, "O": {"largest_shift_A": 0.45, "mean_PBEsol_born_charge_along_a_b_c_e": [-2.89, -2.88, -2.79]}}, "framework's_bonds": {"ideal": 36, "lost": 0, "new": 0}, "valence_edge": {"over_the_mean_potential_at_the_oxygen_cores_eV": 121.8, "elements'_shares": {"O": 0.96}}, "conduction_edge": {"over_the_mean_potential_at_the_oxygen_cores_eV": 124.26, "elements'_shares": {"Ti": 0.94}}}, "changes": {"from": "Ruddlesden–Popper Sr₄Ti₃O₁₀, stress-free", "1000 over the mean static permittivity": {"r²SCAN+rVV10": 9.5, "PBEsol": 13.6, "LDA": 10.3, "methods_agree_on_the_sign": "yes"}, "the permittivity between fields of ±1 MV/cm along the most polarisable axis": {"r²SCAN+rVV10": -68.6, "PBEsol": -84.8, "LDA": -63.6, "methods_agree_on_the_sign": "yes"}, "the gap, in eV": {"r²SCAN+rVV10": 0.2, "PBEsol": 0.2, "LDA": 0.1, "HSE06": 0.22, "dielectric-dependent hybrid": 0.35, "methods_agree_on_the_sign": "yes"}}, "r²SCAN+rVV10_structure": {"cell_A": [[3.92, 3.916, 0.015], [3.929, -3.924, 0.0], [-1.987, -1.984, -14.295]], "fractional_positions": {"Sr": "0.2019 0.5030 0.4036; 0.0641 0.4979 0.1437; 0.6995 0.9972 0.4041; 0.3047 0.0064 0.5889; 0.5644 0.0003 0.1431; 0.8029 0.4972 0.5896", "La": "0.4295 0.9940 0.8621; 0.9358 0.5064 0.8620", "Sc": "0.3604 0.4998 0.7165; 0.0002 0.0001 0.0033", "Ti": "0.1344 0.9997 0.2805; 0.8619 0.9977 0.7167; 0.6366 0.4988 0.2823; 0.4992 0.5025 0.0043", "O": "0.0655 0.2853 0.7320; 0.1472 0.8036 0.7164; 0.2862 0.4765 0.5729; 0.4166 0.5377 0.8642; 0.3916 0.2546 0.2826; 0.5845 0.1993 0.7356; 0.2151 0.9851 0.4168; 0.7826 0.0193 0.5807; 0.0713 0.0237 0.1457; 0.9425 0.9621 0.8583; 0.3018 0.2078 0.9902; 0.3916 0.7517 0.2732; 0.6640 0.7129 0.7205; 0.2058 0.6877 0.0066; 0.8901 0.7478 0.2749; 0.8890 0.2475 0.2846; 0.7097 0.5169 0.4165; 0.5783 0.4788 0.1392; 0.6893 0.7942 0.0022; 0.7819 0.3065 0.9861"}}, "notes_on_the_results": {"doubts": ["In r²SCAN+rVV10 and PBEsol the cell is polar, so its permittivity may be a frozen ferroelectric's, and far from that at room temperature."]}, "run_times": ["a search with the learned potential PET-MAD (34 atoms): 361 s on 16 vCPUs (AMD EPYC).", "a search with the learned potential PET-MAD (34 atoms): 297 s on 32 vCPUs (AMD EPYC).", "PBEsol relaxation in VASP, 7 runs (34 atoms): 282 to 687 s each on 32 vCPUs (AMD EPYC, Intel Xeon).", "PBEsol forces on displaced atoms in VASP, 17 runs (34 atoms): 1,317 to 2,616 s each on 32 vCPUs (AMD EPYC, Intel Xeon).", "r²SCAN+rVV10 relaxation in VASP, 2 runs (34 atoms): 1,212 to 1,334 s each on 32 vCPUs (AMD EPYC, Intel Xeon).", "PBEsol permittivity and Born charges by perturbation theory in VASP, 2 runs (34 atoms): 3,686 to 4,877 s each on 32 vCPUs (AMD EPYC, Intel Xeon).", "r²SCAN+rVV10 forces on displaced atoms in VASP, 13 runs (34 atoms): 704 to 1,891 s each on 32 vCPUs (AMD EPYC, Intel Xeon).", "r²SCAN+rVV10 relaxation under constant forces in VASP, 4 runs (34 atoms): 977 to 2,482 s each on 32 vCPUs (AMD EPYC, Intel Xeon).", "r²SCAN+rVV10 levels on a fine mesh in VASP (34 atoms): 469 s on 32 vCPUs (AMD EPYC).", "PBEsol relaxation under constant forces in VASP, 2 runs (34 atoms): 506 to 1,089 s each on 32 vCPUs (AMD EPYC, Intel Xeon).", "PBEsol levels on a fine mesh in VASP, 2 runs (34 atoms): 190 to 338 s each on 32 vCPUs (AMD EPYC, Intel Xeon).", "LDA relaxation in VASP (34 atoms): 997 s on 32 vCPUs (AMD EPYC).", "LDA forces on displaced atoms in VASP, 5 runs (34 atoms): 683 to 1,962 s each on 32 vCPUs (AMD EPYC, Intel Xeon).", "LDA permittivity and Born charges by perturbation theory in VASP (34 atoms): 1,871 s on 32 vCPUs (AMD EPYC).", "LDA relaxation under constant forces in VASP, 2 runs (34 atoms): 608 to 788 s each on 32 vCPUs (AMD EPYC).", "LDA levels on a fine mesh in VASP (34 atoms): 345 s on 32 vCPUs (AMD EPYC).", "HSE06 single point in VASP (34 atoms): 1,399 s on 32 vCPUs (AMD EPYC).", "dielectric-dependent hybrid single point in VASP (34 atoms): 1,677 s on 32 vCPUs (AMD EPYC)."]}